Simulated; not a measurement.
{"formula": "PdRuO4", "space_group": "Cmmm", "property": "magnetic ground state among collinear orders", "method": {"name": "r²SCAN", "program": "dft", "known_error": "On oxides and halides that come out as metals without a U in our tests, it told rightly whether a magnet has a net moment or is an antiferromagnet in 25 of 44, and gave moments to 32 of 38 that have no magnetic order. Its competing phases and elements may have used one too. Put on one zero, their energies agreed within 0.13 meV per atom in nine of ten, but about one magnetic run in fifty ended in another state."}, "notes": ["The moments are spins alone, and a site's is that within a sphere whose radius is about 0.4 of its atom's shortest bond. That holds only a third to three quarters of a 4d or 5d ion's spin.", "A label such as O1 counts that element's sites, in the structure's order.", "Without a U, r²SCAN can turn an insulating oxide or halide with moments into a metal.", "r²SCAN can give a metal moments that are too large, or that the real one lacks, and can choose the wrong order."], "caution": "Some of these results are doubtful; see the notes after them.", "structure": {"cell": {"a": 6.417, "b": 6.397, "c": 3.11}, "sites": [["Pd", "2a", 0, 0, 0], ["Ru", "2c", 0.5, 0, 0.5], ["O", "4h", 0.1975, 0, 0.5], ["O", "4i", 0, 0.3119, 0]], "relaxed_in": "r²SCAN", "starting_structure": "a calculated one from the Open Quantum Materials Database"}, "values": {"magnetic_order": "antiferromagnetic", "kind_of_order_is_decided_in_this_method": true, "net_moment_μB_per_formula_unit": 0.0, "site_moments_μB": {"Ru": [0.98, -0.98], "O1": [0.08, -0.08]}, "list_of_orders": [{"order": "the ground state's order (spins opposed in all of the Ru–Ru pairs at 3.13 Å and all at 4.51 Å)", "energy_meV_per_magnetic_atom": -28}, {"order": "spins opposed in all of the Ru–Ru pairs at 3.13 Å and none at 4.51 Å", "energy_meV_per_magnetic_atom": -16.5}, {"order": "spins opposed in none of the Ru–Ru pairs at 3.13 Å and half at 4.51 Å (0.4 μB on Ru)", "energy_meV_per_magnetic_atom": -3.7}, {"order": "spins opposed in none of the Ru–Ru pairs at 3.13 Å and all at 4.51 Å (0.3 μB on Ru)", "energy_meV_per_magnetic_atom": -0.5}, {"order": "parallel spins (0.4 μB on Ru)", "energy_meV_per_magnetic_atom": 0}]}, "ground_state": {"method": "r²SCAN", "program": "dft", "energy_above_hull_meV_per_atom": 0}, "notes_on_the_results": {"notes": ["By their coarse meshes of k-points, the list's energies can be several meV off.", "Spins are opposed in all of the Ru–Ru pairs at 3.11 Å.", "This is the lowest state found from 11 collinear starts. The list's distances and energies, per Ru, are from rougher runs with fewer k-points, on the structure relaxed from parallel spins. With the two compared states relaxed and with the full k-points, this state lies 55 meV per Ru below parallel spins. The list leaves out further states, from +1.4 up.", "The ground state leaves out spin–orbit coupling, which is strong on Ru, and can change or remove the moments, and with them the order and any gap."]}}